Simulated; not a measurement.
{"formula": "Zr4NbAl3", "space_group": "I4/mcm", "property": "electric field gradients and quadrupole couplings", "method": {"name": "r²SCAN", "program": "dft", "known_error": "In our tests on 74 crystals, none a known magnet or with a U, 83 quadrupole couplings lay typically 10% from the measured ones, but small ones can be far off, and in four salts with nearly degenerate d orbitals Fe's Mössbauer splittings were mostly 1.6 to 3 times too large."}, "notes": ["The gradients are for atoms at rest. Vzz is the tensor's principal value of largest size. A coupling is the size of eQVzz/h, for the isotope's tabulated quadrupole moment Q (Stone, IAEA, INDC(NDS)-0833, 2021). A site's number counts its element's sites in the structure's order.", "The gradients are those of the magnetic state, whose order, uneven filling of the orbitals or slight distortion can give a site a gradient or an asymmetry that the structure's symmetry forbids. Where it makes a site's atoms differ, the largest is given. An NQR line leaves out the hyperfine field of that order, which would split it.", "The remaining notes are on the crystal's structure and ground state.", "r²SCAN can give a metal moments that are too large, or that the real one lacks, and can choose the wrong order."], "caution": "Some of these results are doubtful; see the notes after them.", "values": {"sites": {"Zr": {"Vzz_1e21_V_per_m2": 3.63, "asymmetry": 0.47, "isotope": "91Zr", "quadrupole_coupling_size_MHz": 15.4, "highest_NQR_line_MHz": 4.45}, "Nb": {"Vzz_1e21_V_per_m2": 13.6, "asymmetry": 0.0, "isotope": "93Nb", "quadrupole_coupling_size_MHz": 105, "highest_NQR_line_MHz": 17.5}, "Al1": {"Vzz_1e21_V_per_m2": 1.01, "asymmetry": 0.0, "Vzz_axis": "along c (towards a neighbouring Al)", "isotope": "27Al", "quadrupole_coupling_size_MHz": 3.58, "highest_NQR_line_MHz": 1.07}, "Al2": {"Vzz_1e21_V_per_m2": -0.25, "asymmetry": 0.7, "Vzz_axis": "at right angles to c", "isotope": "27Al", "quadrupole_coupling_size_MHz": 0.891, "highest_NQR_line_MHz": 0.248}}}, "structure": {"cell": {"a": 10.957, "c": 5.311}, "sites": [["Zr", "16k", 0.0806, 0.2224, 0], ["Nb", "4b", 0, 0.5, 0.25], ["Al", "4a", 0, 0, 0.25], ["Al", "8h", 0.1582, 0.6582, 0]], "relaxed_in": "r²SCAN", "starting_structure": "a guess, made by putting other elements into another crystal's structure, and relaxing or resizing it with learned potentials"}, "ground_state": {"method": "r²SCAN", "program": "dft", "energy_above_hull_meV_per_atom": 19, "magnetic_order": "antiferromagnetic"}, "notes_on_the_results": {"notes": ["By Löwdin's projections, Al1's p orbital along the axis of Vzz holds 0.74 electrons, and the two across it 0.90 each on average; Al2's p orbital along the axis of Vzz holds 0.83 electrons, and the two across it 0.86 each on average. These counts move charge from anions to cations, so they compare only between sites with like neighbours, and to about 0.03 electron. In our tests an imbalance of under 0.2 electron followed the gradient poorly.", "At Zr and Nb, a coarser mesh of k-points may change the gradient by up to a quarter, or by 0.04 × 10²¹ V/m² where it is small.", "The remaining notes are on the crystal's structure and ground state.", "Learned potentials relaxed some other structures of this formula and put them higher, and DFT didn't calculate them, so one may still be lower."]}, "run_times": {"this_property": ["r²SCAN single point with electric field gradients, 2 runs (32 atoms, spin-polarised): 35 s (80 k-points) and 58 s (160 k-points) on 16 vCPUs (AMD EPYC).", "r²SCAN single point (32 atoms, 160 k-points, spin-polarised): 59 s on 16 vCPUs (AMD EPYC).", "Together these used 41 vCPU-minutes."]}}